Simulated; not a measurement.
{"material": "amorphous TaYO₄ on Si", "family": "amorphous insulators on silicon, germanium and other cubic channels", "design": {"channel": "Si", "host": "Y", "guest": "Ta", "share": 0.5, "nitrogen": 0}, "what": "one periodic stack of amorphous TaYO₄ and Si(001), with two interfaces", "formula": "Ta18Y18O88Si88", "method": "A stack is periodic, with two abrupt interfaces on Si(001), and has no native oxide, interlayer, hydrogen or fixed charge. The insulator has just enough extra anions to take the electrons of the faces' cut bonds. The insulator was melted and quenched between the faces by the learned potential PET-MAD, with every mass set to 25 u, under restraints that keep the channel whole, its back bonds free of anions, the anions apart and the film unpolarised. Then r²SCAN relaxed it for up to about eight steps at one k-point, with the channel's inner planes held, and lined up the two sides by the potentials at their atoms. The insulator's edges are medians over 6 cells of the glass alone, which PET-MAD quenched and r²SCAN relaxed. They are from PBE0 with 1/ε∞ of exact exchange, in one snapshot of PET-MAD's zero-point and 300 K vibrations. The channel's edges are HSE06's at r²SCAN's lattice, with the valence edge raised as spin–orbit coupling raises r²SCAN's. The code is our DFT code, but for the channel's lattice and spin–orbit shift and the glass's ε∞, which are VASP's.", "check_against_measurements": {"summary": "This method failed its check, against internal photoemission from one group on 12 channels and photoemission from seven groups on silicon. Between channels, a change in the insulator's conduction edge over the channel's valence edge was 0.68 eV off (root mean square), where 0.5 was allowed and predicting no change gives 0.70. A change of insulator was 0.69 eV off for electrons, against 0.64, and 0.87 for holes, against 0.92. Without silica, both were about twice as far off as predicting no change. Against internal photoemission, the conduction edges of insulators other than silica lay 0.5 eV too low on silicon, on average, and 0.5 eV too high on germanium. Barriers for holes were 0.7 eV too high on average, and Al₂O₃'s and HfO₂'s on silicon 0.9 to 2.3 eV too high. Nine of the alloy channels weren't compared, SiGe among them. The channel's gap, which the barrier for electrons subtracts, is unchecked, as are the density, the permittivity and the bonds.", "properties": {}}, "caveats": ["The potential feels no long-range field, and it sets where the ions near the interface end up, and so the interface's dipole. Melting eight pairs again in r²SCAN moved their mean barriers by up to 0.7 eV, and the standard errors leave that out.", "A stack has a gap if r²SCAN gives it over 0.3 eV at its one k-point. The others are averaged in, and the mean is unsound if they are the majority.", "By our own rule, a cell is partly crystallised if its cations' strongest Bragg peak is over half a perfect crystal's. Glassy ones have 0.15 to 0.4 of it, and some lie between.", "The hybrid's gaps of these glasses can miss those of real films by about 2 eV either way. Silica's is 9.9 eV against a measured 8.9 (Afanas'ev and Stesmans, 2000)."], "against_photoemission": "This very pair wasn't compared. In the check's Ta₂O₅ on Si, the barrier for holes is 0.53 eV above one group's measured value. In the check's Y₂O₃ on Si, the insulator's conduction edge over the channel's valence edge is 0.13 eV below the median of 2 series of measurements (whose values span 0.4 eV), and the barrier for holes is 0.14 eV below the median of 2 series of measurements (whose values span 0.8 eV). This design may miss by another amount.", "this_stack": {"electron_barrier_ev": 1.454, "hole_barrier_ev": 3.355, "r2scan_gap_at_one_k_point_ev": 1.266}, "mean_of_all_stacks": {"electron_barrier_ev": 1.166, "hole_barrier_ev": 3.645, "percent_with_a_gap": 100.0}, "partly_crystallised": false, "strongest_bragg_peak_of_the_cations": 0.249, "mean_atom_of_the_channel_faces": {"bonds_to_insulator_anions": 2.0, "bonds_to_insulator_cations": 0.0, "bonds_along_the_face": 0.0, "share_with_under_four_bonds": 0.0}, "largest_force_left_ev_angstrom": 0.062, "quench_ps": 13.8, "structure_from_learned_potential": {"lattice_angstrom": [[10.88, 0.0, 0.0], [0.0, 10.88, 0.0], [0.0, 0.0, 30.991]], "sites_fractional": [["Si", 0.013, 0.0277, 0.4418], ["Si", 0.2238, 0.2316, 0.4384], ["Si", 0.0107, 0.512, 0.4469], ["Si", 0.2126, 0.7276, 0.4425], ["Si", 0.5262, 0.9991, 0.436], ["Si", 0.7169, 0.2175, 0.441], ["Si", 0.5063, 0.516, 0.438], ["Si", 0.7227, 0.7277, 0.4352], ["Si", 0.1165, 0.3751, 0.3969], ["Si", 0.375, 0.1202, 0.3987], ["Si", 0.1161, 0.8765, 0.3987], ["Si", 0.3638, 0.6263, 0.3957], ["Si", 0.6138, 0.3646, 0.3975], ["Si", 0.8707, 0.1279, 0.3962], ["Si", 0.6288, 0.8706, 0.3885], ["Si", 0.8705, 0.613, 0.3984], ["Si", 0.9955, 0.2517, 0.3516], ["Si", 0.2493, 0.9959, 0.3534], ["Si", 0.9944, 0.7463, 0.3537], ["Si", 0.2443, 0.4966, 0.3519], ["Si", 0.492, 0.2455, 0.3516], ["Si", 0.7546, 0.0016, 0.3497], ["Si", 0.4931, 0.7471, 0.35], ["Si", 0.7454, 0.4918, 0.3531], ["Si", 0.125, 0.125, 0.3072], ["Si", 0.375, 0.375, 0.3072], ["Si", 0.125, 0.625, 0.3072], ["Si", 0.375, 0.875, 0.3072], ["Si", 0.625, 0.125, 0.3072], ["Si", 0.875, 0.375, 0.3072], ["Si", 0.625, 0.625, 0.3072], ["Si", 0.875, 0.875, 0.3072], ["Si", 0.0, 0.0, 0.2633], ["Si", 0.25, 0.25, 0.2633], ["Si", 0.0, 0.5, 0.2633], ["Si", 0.25, 0.75, 0.2633], ["Si", 0.5, 0.0, 0.2633], ["Si", 0.75, 0.25, 0.2633], ["Si", 0.5, 0.5, 0.2633], ["Si", 0.75, 0.75, 0.2633], ["Si", 0.125, 0.375, 0.2194], ["Si", 0.375, 0.125, 0.2194], ["Si", 0.125, 0.875, 0.2194], ["Si", 0.375, 0.625, 0.2194], ["Si", 0.625, 0.375, 0.2194], ["Si", 0.875, 0.125, 0.2194], ["Si", 0.625, 0.875, 0.2194], ["Si", 0.875, 0.625, 0.2194], ["Si", 0.0, 0.25, 0.1755], ["Si", 0.25, 0.0, 0.1755], ["Si", 0.0, 0.75, 0.1755], ["Si", 0.25, 0.5, 0.1755], ["Si", 0.5, 0.25, 0.1755], ["Si", 0.75, 0.0, 0.1755], ["Si", 0.5, 0.75, 0.1755], ["Si", 0.75, 0.5, 0.1755], ["Si", 0.125, 0.125, 0.1316], ["Si", 0.375, 0.375, 0.1316], ["Si", 0.125, 0.625, 0.1316], ["Si", 0.375, 0.875, 0.1316], ["Si", 0.625, 0.125, 0.1316], ["Si", 0.875, 0.375, 0.1316], ["Si", 0.625, 0.625, 0.1316], ["Si", 0.875, 0.875, 0.1316], ["Si", 0.0006, 0.9997, 0.0863], ["Si", 0.2505, 0.251, 0.0863], ["Si", 0.0029, 0.5002, 0.0882], ["Si", 0.249, 0.7504, 0.0876], ["Si", 0.4976, 0.001, 0.0893], ["Si", 0.7508, 0.2516, 0.0872], ["Si", 0.5001, 0.5001, 0.0856], ["Si", 0.7507, 0.7481, 0.0872], ["Si", 0.1304, 0.3821, 0.0424], ["Si", 0.3817, 0.1277, 0.0437], ["Si", 0.1274, 0.8752, 0.0422], ["Si", 0.3666, 0.6219, 0.0423], ["Si", 0.6311, 0.3796, 0.0414], ["Si", 0.8769, 0.1263, 0.0426], ["Si", 0.619, 0.8739, 0.0461], ["Si", 0.8828, 0.6276, 0.0441], ["Si", 0.9828, 0.2785, 0.0016], ["Si", 0.2678, 0.9902, 0.0009], ["Si", 0.0234, 0.7316, 0.9977], ["Si", 0.232, 0.5192, 0.9923], ["Si", 0.53, 0.2289, 0.9997], ["Si", 0.7269, 0.0138, 0.0038], ["Si", 0.4721, 0.7707, 0.003], ["Si", 0.7792, 0.4892, 0.9983], ["Ta", 0.3868, 0.8353, 0.9135], ["Ta", 0.3431, 0.0956, 0.8475], ["O", 0.1449, 0.8758, 0.7908], ["O", 0.3049, 0.9854, 0.6926], ["O", 0.8236, 0.5306, 0.8563], ["O", 0.6989, 0.0706, 0.6873], ["O", 0.5587, 0.4778, 0.8752], ["O", 0.3133, 0.7032, 0.69], ["O", 0.6415, 0.6555, 0.8188], ["O", 0.3256, 0.2525, 0.5917], ["Y", 0.495, 0.0535, 0.677], ["Y", 0.6347, 0.6441, 0.9025], ["O", 0.463, 0.7264, 0.5664], ["O", 0.0512, 0.2327, 0.9583], ["O", 0.4768, 0.2058, 0.8537], ["O", 0.3782, 0.9488, 0.6119], ["O", 0.5678, 0.5867, 0.7101], ["O", 0.2969, 0.4744, 0.949], ["O", 0.7499, 0.2844, 0.4851], ["Y", 0.4588, 0.7241, 0.4967], ["O", 0.9578, 0.8546, 0.5622], ["Ta", 0.969, 0.7457, 0.7124], ["O", 0.9632, 0.7723, 0.9526], ["O", 0.9419, 0.5964, 0.6821], ["O", 0.7344, 0.6428, 0.6293], ["O", 0.5728, 0.8702, 0.6515], ["Y", 0.8399, 0.7335, 0.8143], ["O", 0.1215, 0.9976, 0.6212], ["O", 0.0158, 0.4303, 0.8975], ["Y", 0.9462, 0.6094, 0.9095], ["Ta", 0.93, 0.3498, 0.8551], ["O", 0.9563, 0.9925, 0.4886], ["O", 0.9504, 0.6213, 0.5826], ["O", 0.1036, 0.8493, 0.6961], ["O", 0.7084, 0.8317, 0.5735], ["O", 0.3868, 0.7074, 0.7905], ["Ta", 0.4148, 0.6529, 0.7338], ["O", 0.256, 0.2191, 0.8874], ["O", 0.0044, 0.3724, 0.8027], ["O", 0.7524, 0.3078, 0.8449], ["Y", 0.1615, 0.036, 0.7432], ["O", 0.0312, 0.6943, 0.8529], ["O", 0.4464, 0.5123, 0.4867], ["O", 0.449, 0.2637, 0.6941], ["O", 0.9773, 0.4734, 0.4962], ["Y", 0.7623, 0.9573, 0.5165], ["O", 0.1226, 0.1265, 0.452], ["O", 0.5221, 0.4001, 0.5757], ["Ta", 0.3874, 0.1054, 0.5643], ["O", 0.9925, 0.1953, 0.8714], ["O", 0.691, 0.8926, 0.8095], ["O", 0.8192, 0.1059, 0.5568], ["Y", 0.6183, 0.392, 0.7267], ["O", 0.9604, 0.0743, 0.7311], ["O", 0.5533, 0.3799, 0.7916], ["O", 0.9427, 0.9104, 0.8474], ["O", 0.7688, 0.9342, 0.9626], ["Y", 0.4032, 0.3602, 0.9022], ["Ta", 0.8155, 0.1544, 0.7189], ["Ta", 0.0015, 0.4137, 0.557], ["O", 0.8772, 0.8217, 0.6558], ["O", 0.2382, 0.7883, 0.8915], ["Ta", 0.8509, 0.756, 0.6012], ["O", 0.4671, 0.9755, 0.8181], ["O", 0.3695, 0.4789, 0.7436], ["O", 0.8782, 0.379, 0.9871], ["Ta", 0.2203, 0.8897, 0.6474], ["O", 0.5256, 0.1608, 0.6168], ["O", 0.3652, 0.8747, 0.9821], ["Y", 0.6862, 0.2551, 0.5487], ["O", 0.4832, 0.9038, 0.4725], ["O", 0.6295, 0.1197, 0.9893], ["O", 0.0209, 0.416, 0.6196], ["O", 0.9955, 0.0021, 0.9249], ["O", 0.5053, 0.7293, 0.9526], ["O", 0.7193, 0.1827, 0.7665], ["Y", 0.1079, 0.7113, 0.5445], ["Ta", 0.2883, 0.363, 0.7076], ["O", 0.7531, 0.5587, 0.9528], ["Y", 0.9655, 0.4583, 0.7425], ["Ta", 0.4785, 0.3302, 0.6279], ["Y", 0.6798, 0.7491, 0.6919], ["O", 0.4942, 0.7744, 0.871], ["O", 0.6408, 0.0872, 0.4575], ["Ta", 0.1112, 0.1309, 0.9131], ["O", 0.6052, 0.6329, 0.4484], ["O", 0.1188, 0.6187, 0.9812], ["Ta", 0.8483, 0.9272, 0.9071], ["O", 0.5427, 0.9906, 0.5528], ["O", 0.2664, 0.3097, 0.4789], ["O", 0.8269, 0.3908, 0.5703], ["O", 0.1453, 0.4626, 0.7024], ["O", 0.185, 0.7449, 0.6108], ["O", 0.2432, 0.05, 0.5411], ["O", 0.2591, 0.7571, 0.4926], ["Y", 0.8222, 0.4603, 0.6368], ["O", 0.0566, 0.261, 0.5469], ["O", 0.632, 0.381, 0.6523], ["Y", 0.6481, 0.1123, 0.8297], ["Y", 0.1633, 0.5488, 0.6372], ["O", 0.5364, 0.805, 0.7416], ["Ta", 0.6695, 0.4613, 0.8237], ["Y", 0.3455, 0.3862, 0.5331], ["O", 0.2179, 0.0509, 0.9576], ["Y", 0.0336, 0.0625, 0.5558], ["O", 0.4101, 0.9942, 0.9008], ["O", 0.7574, 0.787, 0.4807], ["O", 0.8235, 0.7967, 0.7396], ["O", 0.4836, 0.2817, 0.9551], ["O", 0.3328, 0.4291, 0.6489], ["O", 0.4697, 0.2065, 0.5253], ["Ta", 0.5374, 0.8145, 0.8063], ["O", 0.1689, 0.5142, 0.5594], ["O", 0.2012, 0.2279, 0.7223], ["O", 0.7936, 0.7631, 0.8888], ["O", 0.1804, 0.0094, 0.8681], ["Ta", 0.1068, 0.8514, 0.8469], ["O", 0.7484, 0.043, 0.8839], ["O", 0.1037, 0.6301, 0.4573], ["O", 0.8406, 0.3228, 0.6998], ["Ta", 0.5344, 0.8602, 0.592], ["O", 0.2734, 0.1182, 0.7951], ["O", 0.9997, 0.6542, 0.7623], ["O", 0.7654, 0.4821, 0.7686]]}, "structure_after_r2scan": {"lattice_angstrom": [[10.88, 0.0, 0.0], [0.0, 10.88, 0.0], [0.0, 0.0, 30.991]], "sites_fractional": [["Si", 0.0194, 0.0267, 0.4402], ["Si", 0.2265, 0.2323, 0.438], ["Si", 0.0187, 0.515, 0.4465], ["Si", 0.2254, 0.7255, 0.4425], ["Si", 0.5234, 0.0003, 0.434], ["Si", 0.7204, 0.2151, 0.4402], ["Si", 0.5069, 0.5147, 0.4362], ["Si", 0.7212, 0.7317, 0.4347], ["Si", 0.1184, 0.3755, 0.3969], ["Si", 0.3757, 0.1228, 0.3977], ["Si", 0.1241, 0.8749, 0.3992], ["Si", 0.3657, 0.6235, 0.3942], ["Si", 0.6168, 0.3629, 0.3976], ["Si", 0.8742, 0.1267, 0.3958], ["Si", 0.6279, 0.8717, 0.3874], ["Si", 0.8751, 0.6174, 0.4002], ["Si", 0.9969, 0.2523, 0.3512], ["Si", 0.2509, 0.997, 0.3528], ["Si", 0.9979, 0.7478, 0.3539], ["Si", 0.2439, 0.4958, 0.351], ["Si", 0.494, 0.2465, 0.3511], ["Si", 0.7552, 0.0023, 0.3492], ["Si", 0.4937, 0.7464, 0.3493], ["Si", 0.748, 0.4944, 0.3539], ["Si", 0.125, 0.125, 0.3072], ["Si", 0.375, 0.375, 0.3072], ["Si", 0.125, 0.625, 0.3072], ["Si", 0.375, 0.875, 0.3072], ["Si", 0.625, 0.125, 0.3072], ["Si", 0.875, 0.375, 0.3072], ["Si", 0.625, 0.625, 0.3072], ["Si", 0.875, 0.875, 0.3072], ["Si", 0.0, 0.0, 0.2633], ["Si", 0.25, 0.25, 0.2633], ["Si", 0.0, 0.5, 0.2633], ["Si", 0.25, 0.75, 0.2633], ["Si", 0.5, 0.0, 0.2633], ["Si", 0.75, 0.25, 0.2633], ["Si", 0.5, 0.5, 0.2633], ["Si", 0.75, 0.75, 0.2633], ["Si", 0.125, 0.375, 0.2194], ["Si", 0.375, 0.125, 0.2194], ["Si", 0.125, 0.875, 0.2194], ["Si", 0.375, 0.625, 0.2194], ["Si", 0.625, 0.375, 0.2194], ["Si", 0.875, 0.125, 0.2194], ["Si", 0.625, 0.875, 0.2194], ["Si", 0.875, 0.625, 0.2194], ["Si", 0.0, 0.25, 0.1755], ["Si", 0.25, 0.0, 0.1755], ["Si", 0.0, 0.75, 0.1755], ["Si", 0.25, 0.5, 0.1755], ["Si", 0.5, 0.25, 0.1755], ["Si", 0.75, 0.0, 0.1755], ["Si", 0.5, 0.75, 0.1755], ["Si", 0.75, 0.5, 0.1755], ["Si", 0.125, 0.125, 0.1316], ["Si", 0.375, 0.375, 0.1316], ["Si", 0.125, 0.625, 0.1316], ["Si", 0.375, 0.875, 0.1316], ["Si", 0.625, 0.125, 0.1316], ["Si", 0.875, 0.375, 0.1316], ["Si", 0.625, 0.625, 0.1316], ["Si", 0.875, 0.875, 0.1316], ["Si", 0.0015, 0.9994, 0.0865], ["Si", 0.252, 0.2504, 0.0864], ["Si", 0.0042, 0.5, 0.088], ["Si", 0.2504, 0.7499, 0.0877], ["Si", 0.4988, 0.0001, 0.0894], ["Si", 0.7523, 0.2516, 0.087], ["Si", 0.5016, 0.499, 0.0855], ["Si", 0.752, 0.7474, 0.0874], ["Si", 0.1336, 0.3823, 0.0424], ["Si", 0.3854, 0.1289, 0.0437], ["Si", 0.1305, 0.8765, 0.0421], ["Si", 0.3693, 0.6225, 0.0421], ["Si", 0.6341, 0.3803, 0.0406], ["Si", 0.8797, 0.1269, 0.0425], ["Si", 0.6226, 0.8746, 0.0463], ["Si", 0.8848, 0.6288, 0.0438], ["Si", 0.9875, 0.2781, 0.0018], ["Si", 0.2743, 0.9901, 0.0016], ["Si", 0.0272, 0.7328, 0.9983], ["Si", 0.2343, 0.5209, 0.9926], ["Si", 0.5346, 0.228, 0.9996], ["Si", 0.7296, 0.0152, 0.0044], ["Si", 0.4773, 0.7708, 0.0036], ["Si", 0.786, 0.488, 0.998], ["Ta", 0.3991, 0.8373, 0.9142], ["Ta", 0.3596, 0.0993, 0.849], ["O", 0.1498, 0.8815, 0.789], ["O", 0.3297, 0.9954, 0.6907], ["O", 0.8435, 0.5289, 0.8559], ["O", 0.716, 0.0813, 0.6903], ["O", 0.5725, 0.4794, 0.874], ["O", 0.3518, 0.7289, 0.6883], ["O", 0.6578, 0.6568, 0.8207], ["O", 0.3462, 0.2492, 0.5922], ["Y", 0.517, 0.0652, 0.6744], ["Y", 0.6472, 0.6461, 0.9032], ["O", 0.4945, 0.7334, 0.5654], ["O", 0.0592, 0.2341, 0.9586], ["O", 0.4912, 0.2107, 0.8547], ["O", 0.4045, 0.9553, 0.6099], ["O", 0.602, 0.606, 0.7082], ["O", 0.3012, 0.4787, 0.9491], ["O", 0.7567, 0.2693, 0.4864], ["Y", 0.4857, 0.7307, 0.4957], ["O", 0.9927, 0.8521, 0.5617], ["Ta", 0.9979, 0.7511, 0.7138], ["O", 0.9704, 0.7769, 0.9526], ["O", 0.9645, 0.6035, 0.6824], ["O", 0.756, 0.6591, 0.6288], ["O", 0.5981, 0.8836, 0.6506], ["Y", 0.8576, 0.7343, 0.815], ["O", 0.1476, 0.9928, 0.6194], ["O", 0.0365, 0.4334, 0.8967], ["Y", 0.9631, 0.6102, 0.9102], ["Ta", 0.9484, 0.3538, 0.8547], ["O", 0.9606, 0.9872, 0.4867], ["O", 0.9707, 0.6234, 0.5846], ["O", 0.1332, 0.8517, 0.6958], ["O", 0.7392, 0.8473, 0.5731], ["O", 0.4106, 0.714, 0.7891], ["Ta", 0.4473, 0.6696, 0.7319], ["O", 0.2684, 0.2209, 0.8876], ["O", 0.0233, 0.3733, 0.8022], ["O", 0.7695, 0.3105, 0.8467], ["Y", 0.1863, 0.0432, 0.7415], ["O", 0.046, 0.6977, 0.853], ["O", 0.4533, 0.5155, 0.4858], ["O", 0.4711, 0.2724, 0.6909], ["O", 0.987, 0.4715, 0.4959], ["Y", 0.7666, 0.9708, 0.5119], ["O", 0.1249, 0.1281, 0.4532], ["O", 0.5361, 0.4062, 0.5732], ["Ta", 0.4049, 0.106, 0.5624], ["O", 0.0057, 0.1973, 0.8713], ["O", 0.7119, 0.8933, 0.8113], ["O", 0.837, 0.1028, 0.557], ["Y", 0.6395, 0.4129, 0.7246], ["O", 0.9906, 0.0858, 0.725], ["O", 0.5845, 0.3715, 0.7896], ["O", 0.9569, 0.9123, 0.8495], ["O", 0.7778, 0.9328, 0.9644], ["Y", 0.4107, 0.3661, 0.9029], ["Ta", 0.8395, 0.1605, 0.7205], ["Ta", 0.0156, 0.4116, 0.5561], ["O", 0.9074, 0.83, 0.6559], ["O", 0.2539, 0.7905, 0.8898], ["Ta", 0.8783, 0.7664, 0.6012], ["O", 0.486, 0.9785, 0.8201], ["O", 0.4101, 0.4896, 0.7392], ["O", 0.8839, 0.3778, 0.9859], ["Ta", 0.249, 0.8898, 0.647], ["O", 0.5566, 0.1725, 0.6137], ["O", 0.3715, 0.8748, 0.9824], ["Y", 0.7012, 0.2546, 0.5514], ["O", 0.4729, 0.9121, 0.4713], ["O", 0.6325, 0.1184, 0.9874], ["O", 0.0324, 0.4134, 0.6195], ["O", 0.0069, 0.0053, 0.9257], ["O", 0.5145, 0.7289, 0.9534], ["O", 0.7673, 0.1684, 0.773], ["Y", 0.1352, 0.7101, 0.5449], ["Ta", 0.3145, 0.3741, 0.7067], ["O", 0.7635, 0.5574, 0.952], ["Y", 0.9838, 0.4631, 0.7431], ["Ta", 0.497, 0.338, 0.626], ["Y", 0.7103, 0.7709, 0.6917], ["O", 0.5107, 0.7801, 0.8719], ["O", 0.6424, 0.0844, 0.4545], ["Ta", 0.1222, 0.1331, 0.9137], ["O", 0.6089, 0.629, 0.4437], ["O", 0.1192, 0.6185, 0.9801], ["Ta", 0.8617, 0.9229, 0.9099], ["O", 0.5661, 0.9966, 0.5505], ["O", 0.2722, 0.3102, 0.4783], ["O", 0.8406, 0.3935, 0.5702], ["O", 0.1701, 0.4733, 0.7034], ["O", 0.2125, 0.7416, 0.6111], ["O", 0.2606, 0.0533, 0.5392], ["O", 0.2781, 0.7512, 0.4921], ["Y", 0.8386, 0.4745, 0.6353], ["O", 0.0691, 0.2587, 0.5469], ["O", 0.6483, 0.3977, 0.6501], ["Y", 0.6688, 0.1165, 0.8327], ["Y", 0.1709, 0.5463, 0.6361], ["O", 0.5652, 0.8163, 0.7428], ["Ta", 0.6868, 0.462, 0.8246], ["Y", 0.3593, 0.3857, 0.531], ["O", 0.2283, 0.0521, 0.9577], ["Y", 0.0481, 0.0583, 0.5537], ["O", 0.4209, 0.9966, 0.9015], ["O", 0.7253, 0.79, 0.4829], ["O", 0.8543, 0.8081, 0.7403], ["O", 0.4867, 0.2832, 0.9552], ["O", 0.3475, 0.4332, 0.6465], ["O", 0.4835, 0.2099, 0.5233], ["Ta", 0.5579, 0.8196, 0.8084], ["O", 0.1818, 0.5088, 0.559], ["O", 0.232, 0.2382, 0.7235], ["O", 0.8087, 0.7603, 0.8889], ["O", 0.1929, 0.0125, 0.8678], ["Ta", 0.1202, 0.8563, 0.8459], ["O", 0.7601, 0.0376, 0.8865], ["O", 0.1134, 0.6311, 0.458], ["O", 0.85, 0.3327, 0.7025], ["Ta", 0.5649, 0.8672, 0.5908], ["O", 0.2936, 0.1167, 0.7956], ["O", 0.0234, 0.655, 0.7627], ["O", 0.785, 0.4959, 0.7693]]}, "definitions": "The barrier for holes is the channel's valence edge less the insulator's, and that for electrons is the insulator's conduction edge less the channel's. By our own rule, the glass's valence edge passes over one filled level for every 20 anions, which in oxides usually puts it 0.2 to 0.7 eV under the highest, and with nitrogen can put it further. Its conduction edge passes over up to as many empty levels that are spread over fewer than ten atoms.", "run_times": ["r²SCAN and HSE06 on the channel's crystal in our DFT code (8 atoms): 26 s on 16 vCPUs (Intel Xeon).", "melt, quench and vibrations of the glass with PET-MAD, 6 runs (96 atoms): 1,339 to 1,531 s each on 4 vCPUs (AMD EPYC).", "r²SCAN relaxation of the glass in our DFT code, 6 runs (96 atoms): 94 to 526 s each on 16 vCPUs (AMD EPYC, Intel Xeon).", "levels of the glass in our DFT code, once with HSE06 and twice with dielectric-dependent PBE0, 6 runs (96 atoms): 187 to 313 s each on 16 vCPUs (AMD EPYC, Intel Xeon).", "melt and quench of the insulator on the channel with PET-MAD, 10 runs (212 atoms): 615 to 3,014 s each on 16 vCPUs (AMD EPYC, Intel Xeon).", "r²SCAN relaxation of the stack in our DFT code, 10 runs (212 atoms): 126 to 382 s each on 16 vCPUs (AMD EPYC, Intel Xeon)."]}